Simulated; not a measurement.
{"subject": "Diffusion of Zr along the coincidence interface of Ru(0001) with N-terminated TiN(111)", "series": ["Solutes and the host's own atoms diffusing along the coincidence interface of Ru(0001) with N-terminated TiN(111), in which the moving element changes", "Diffusion of Zr along interfaces of Ru (hcp), in which the liner or cap changes"], "method": "Plane-wave PAW r²SCAN, at a cutoff of 510 eV, with no spin–orbit coupling, zero-point energy, tunnelling or entropy. The periodic cell has 187 sites and one defect, 10.8 Å from its images. Its size is fixed, as are the atoms at its second interface, 12.3 Å away through the Ru and 8.9 Å on the other side. The perfect crystal's cell has 96 sites, and meshes that are about as dense. A learned potential proposed the defect's forms and the hops between them, some of several atoms at once, from 4.5 Å into the Ru, where heights are negative, to 1.0 Å beyond the interface. The guest wasn't tried on the sites of the TiN or inside that, where it may lie lower. An optimiser of ours then relaxed on r²SCAN's forces the forms that might be lowest, and the forms and saddles of the lowest routes, aiming at 0.03 eV/Å, on 4 k-points and with a Gaussian smearing of 0.25 eV. Those runs had no spin. It passed by those of the host's hops that the potential, corrected by the case's DFT results, put about 0.3 eV or more under their route's top. For some lesser hop it found only a path that stays under the route's top, and no saddle. Hops in which atoms pass from site to site in a ring round the cell were left out. Each relaxed hop was traced from end to end, in steps that move no atom by more than about 1 Å, so a short one may have no points but its ends and its top. No frequencies were calculated. Each energy is a single point on 27 k-points, with a search for lower electronic states, extrapolated from a smearing of 0.15 eV. There the program solves a few k-points and interpolates to the rest, and the search's trials take a coarser mesh. The other methods are such single points on r²SCAN's deciding structures, on 27 k-points, scaled to their own volume of Ru: PBEsol (480 eV, lengths × 0.9954) and RPBE (480 eV, lengths × 1.0116). Lengths, charges and moments are r²SCAN's. A route is a chain of hops that carries Zr on without end, at least partly along the named direction, and its migration barrier is its highest point over that defect's lowest form. A guest and its vacancy or extra atom travel together, within about half the cell's width, so routes on which they part are left out. Each activation energy counts from the lowest state in its own cell, so where the interface binds the mover it can have a higher one than the crystal and still carry more. An activation energy adds the cost of forming that defect from the lowest state of Zr in the same cell, with the host's atoms taken from or given to the perfect crystal.", "known_errors": "In random cases without a gap, a second search, twice as hard and on another potential, changed the easiest direction's value by 0.03 eV on average (2% of the mean value), and by over 0.1 eV in 4 of 32, and the other direction's by 0.02 eV on average (1% of the mean value), and by over 0.1 eV in 3 of 32. In tests, mostly of metals' grain boundaries, a new search in a cell of about twice the area changed the easiest direction's value by 0.15 eV on average (8% of the mean value), and by over 0.1 eV in 7 of 12, and the other direction's by 0.13 eV on average (6% of the mean value), and by over 0.1 eV in 3 of 11. One ordered boundary or interface at 0 K isn't a real one, which is more disordered and has many routes.", "lab_check": "This sort missed its lab check, of activation energies along wires' interfaces. Differences between liners or caps were off by 0.39 eV, or 128% of their measured size. Real liners and caps are often amorphous, and ours are crystals.", "clean_interface": {"method": "r²SCAN", "surface_cells_of_wire_and_partner": [16, 13], "angle_between_their_shortest_lattice_vectors_deg": 13.9, "wire_strain_percent": 0, "partner_principal_strains_percent": [0.3, 0.3], "wire_thickness_A": 12.3, "partner_thickness_A": 8.9, "wire_atoms_in_a_full_layer": 16, "wire_atoms_added_at_the_interface": 0, "wires_outer_layers": [{"atoms": 16, "spacing_from_the_partners_first_layer_A": 1.81}], "pairs_across_the_interface": {"Ru-N": {"shortest_A": 2.0, "within_2.6_A": {"pairs_per_nm2": 23.7, "mean_A": 2.21}}, "Ru-Ti": {"shortest_A": 2.84, "within_3.67_A": {"pairs_per_nm2": 36.5, "mean_A": 3.27}}}, "work_of_separation_J_m2": 2.63, "work_of_parting_one_layer_within_the_wire_J_m2": 5.77, "found_by": "learned potentials' searches over translations and the number of the wire's atoms, with the lowest forms relaxed in r²SCAN. The orientation and termination were chosen, and the interface was kept sharp."}, "in_the_perfect_crystal": [{"defect": "Zr on a site", "searched": {"PET-MAD": {"starts": 5, "forms": 1}, "r²SCAN": {"forms": 1}}, "forms": [{"form": "A", "Zr": {"neighbours_A": {"Ru": [2.71, 2.71, 2.71, 2.71, 2.71, 2.71, 2.76, 2.76, 2.76, 2.76, 2.77, 2.77]}, "next_atom_beyond_those_A": 3.77, "Voronoi_volume_A3": 14.5, "from_the_nearest_Ru_site_A": 0.0, "Bader_charge_e": 1.58}, "over_the_lowest_form_eV": {"r²SCAN": 0.0}}], "lowest_form_over_the_lowest_state_of_Zr_here_eV": {"r²SCAN": 0.0, "PBEsol": 0.0, "RPBE": 0.0}}, {"defect": "Zr in place of Ru, with one Ru vacancy", "searched": {"PET-MAD": {"starts": 40, "forms": 10, "paths": 38}, "r²SCAN": {"forms": 4, "paths": 3}}, "forms": [{"form": "A", "Zr": {"neighbours_A": {"Ru": [2.63, 2.63, 2.66, 2.66, 2.77, 2.77, 2.81, 2.89, 2.89, 2.89, 2.89]}, "next_atom_beyond_those_A": 3.56, "Voronoi_volume_A3": 16.4, "from_the_nearest_Ru_site_A": 0.29, "Bader_charge_e": 1.59}, "emptiest_Ru_site_before_it_was_emptied": {"neighbours_A": {"Ru": [2.64, 2.64, 2.64, 2.64, 2.64, 2.64, 2.7, 2.7, 2.7, 2.7, 2.7, 2.7]}, "next_atom_beyond_those_A": 3.78, "Voronoi_volume_A3": 13.5}, "nearest_atom_to_that_site_now_A": 2.35, "Zr_to_that_A": 2.35, "over_the_lowest_form_eV": {"r²SCAN": 0.0}}, {"form": "B", "Zr": {"neighbours_A": {"Ru": [2.65, 2.65, 2.68, 2.7, 2.72, 2.72, 2.81, 2.81, 2.86, 2.86, 2.99]}, "next_atom_beyond_those_A": 3.56, "Voronoi_volume_A3": 16.2, "from_the_nearest_Ru_site_A": 0.24, "Bader_charge_e": 1.58}, "emptiest_Ru_site_before_it_was_emptied": {"neighbours_A": {"Ru": [2.64, 2.64, 2.64, 2.64, 2.64, 2.64, 2.7, 2.7, 2.7, 2.7, 2.7, 2.7]}, "next_atom_beyond_those_A": 3.78, "Voronoi_volume_A3": 13.5}, "nearest_atom_to_that_site_now_A": 2.46, "Zr_to_that_A": 2.46, "over_the_lowest_form_eV": {"r²SCAN": 0.1}}, {"form": "C", "Zr": {"neighbours_A": {"Ru": [2.71, 2.71, 2.71, 2.71, 2.71, 2.72, 2.76, 2.76, 2.77, 2.77, 2.77, 2.77]}, "next_atom_beyond_those_A": 3.77, "Voronoi_volume_A3": 14.5, "from_the_nearest_Ru_site_A": 0.01, "Bader_charge_e": 1.57}, "emptiest_Ru_site_before_it_was_emptied": {"neighbours_A": {"Ru": [2.64, 2.64, 2.64, 2.64, 2.64, 2.64, 2.7, 2.7, 2.7, 2.7, 2.7, 2.7]}, "next_atom_beyond_those_A": 3.78, "Voronoi_volume_A3": 13.5}, "nearest_atom_to_that_site_now_A": 2.61, "Zr_to_that_A": 4.68, "over_the_lowest_form_eV": {"r²SCAN": 0.42}}], "lowest_form_over_the_lowest_state_of_Zr_here_eV": {"r²SCAN": 2.4, "PBEsol": 2.6, "RPBE": 2.27}, "main_hops": [{"hop": 1, "between_forms": ["B", "B"], "atoms_that_move_A": [["Zr", 2.22]], "Zr_at_the_top": {"neighbours_A": {"Ru": [2.48, 2.5, 2.51, 2.54, 2.94, 2.94, 2.94, 2.94]}, "next_atom_beyond_those_A": 3.5, "Voronoi_volume_A3": 17.7, "Bader_charge_e": 1.56}, "top_over_its_two_ends_eV": {"r²SCAN": [0.84, 0.84]}, "top_over_the_lowest_form_eV": {"r²SCAN": 0.94}}, {"hop": 2, "between_forms": ["B", "one that isn't listed"], "atoms_that_move_A": [["Ru", 2.63]], "Ru_at_the_top": {"neighbours_A": {"Ru": [2.4, 2.45, 2.45, 2.55, 2.8, 2.8, 2.89, 2.89]}, "next_atom_beyond_those_A": 3.33, "Voronoi_volume_A3": 16.8, "Bader_charge_e": 0.03}, "top_over_the_lowest_form_eV": {"r²SCAN": 2.29}}, {"hop": 3, "between_forms": ["B", "C"], "atoms_that_move_A": [["Ru", 2.6]], "Ru_at_the_top": {"neighbours_A": {"Ru": [2.39, 2.44, 2.44, 2.56, 2.81, 2.81, 2.82, 2.82]}, "next_atom_beyond_those_A": 3.44, "Voronoi_volume_A3": 16.7, "Bader_charge_e": 0.03}, "top_over_its_two_ends_eV": {"r²SCAN": [2.26, 1.94]}, "top_over_the_lowest_form_eV": {"r²SCAN": 2.35}}], "lowest_route_in_any_direction": {"hops_in_a_repeat": 6, "repeat_A": 2.7, "highest_hop": 3, "migration_barrier_eV": {"r²SCAN": 2.35, "PBEsol": 2.42, "RPBE": 2.16}}}, {"defect": "Zr as an interstitial, or on a site beside an interstitial Ru atom", "not_calculated": "The learned potential put this defect's forms, and any routes that it found, over 1 eV above another's."}], "at_the_interface": [{"defect": "Zr on a site", "searched": {"PET-MAD": {"starts": 28, "forms": 12}, "r²SCAN": {"forms": 1}}, "forms": [{"form": "A", "Zr": {"height_A": -0.57, "neighbours_A": {"N": [2.18, 2.19, 2.36]}, "next_atom_beyond_those_A": 2.71, "Voronoi_volume_A3": 13.1, "from_the_nearest_Ru_site_A": 0.34, "Bader_charge_e": 1.85}, "over_the_lowest_form_eV": {"r²SCAN": 0.0}}], "lowest_form_over_the_lowest_state_of_Zr_here_eV": {"r²SCAN": 0.0, "PBEsol": 0.0, "RPBE": 0.0}}, {"defect": "Zr in place of Ru, with one Ru vacancy", "searched": {"PET-MAD": {"starts": 288, "forms": 271, "paths": 235}, "r²SCAN": {"forms": 20, "paths": 13, "further_tops_looked_at": 4}}, "forms": [{"form": "A", "Zr": {"height_A": -0.57, "neighbours_A": {"N": [2.12, 2.21, 2.37]}, "next_atom_beyond_those_A": 2.69, "Voronoi_volume_A3": 14.0, "from_the_nearest_Ru_site_A": 0.35, "Bader_charge_e": 1.88}, "emptiest_Ru_site_before_it_was_emptied": {"height_A": -0.82, "neighbours_A": {"N": [2.2, 2.25]}, "next_atom_beyond_those_A": 2.6, "Voronoi_volume_A3": 12.6}, "nearest_atom_to_that_site_now_A": 2.26, "Zr_to_that_A": 2.62, "over_the_lowest_form_eV": {"r²SCAN": 0.0}}, {"form": "B", "Zr": {"height_A": -0.63, "neighbours_A": {"N": [2.15, 2.28, 2.37]}, "next_atom_beyond_those_A": 2.73, "Voronoi_volume_A3": 13.8, "from_the_nearest_Ru_site_A": 0.33, "Bader_charge_e": 1.88}, "emptiest_Ru_site_before_it_was_emptied": {"height_A": -0.93, "neighbours_A": {"N": [2.1]}, "next_atom_beyond_those_A": 2.55, "Voronoi_volume_A3": 12.7}, "nearest_atom_to_that_site_now_A": 2.17, "Zr_to_that_A": 2.46, "over_the_lowest_form_eV": {"r²SCAN": 0.55}}, {"form": "C", "Zr": {"height_A": -0.62, "neighbours_A": {"N": [2.12, 2.26]}, "next_atom_beyond_those_A": 2.57, "Voronoi_volume_A3": 13.2, "from_the_nearest_Ru_site_A": 0.36, "Bader_charge_e": 1.85}, "emptiest_Ru_site_before_it_was_emptied": {"height_A": -0.82, "neighbours_A": {"N": [2.2, 2.25]}, "next_atom_beyond_those_A": 2.6, "Voronoi_volume_A3": 12.6}, "nearest_atom_to_that_site_now_A": 2.26, "Zr_to_that_A": 5.27, "over_the_lowest_form_eV": {"r²SCAN": 0.71}}, {"form": "D", "Zr": {"height_A": -0.63, "neighbours_A": {"N": [2.07, 2.36, 2.49], "Ru": [2.69, 2.72, 2.76]}, "next_atom_beyond_those_A": 2.82, "Voronoi_volume_A3": 14.1, "from_the_nearest_Ru_site_A": 0.35, "Bader_charge_e": 1.86}, "emptiest_Ru_site_before_it_was_emptied": {"height_A": -0.88, "neighbours_A": {"N": [2.43, 2.43, 2.43], "Ru": [2.6, 2.6, 2.6, 2.66, 2.66, 2.66, 2.74, 2.74, 2.74], "Ti": [2.84]}, "next_atom_beyond_those_A": 3.78, "Voronoi_volume_A3": 12.4}, "nearest_atom_to_that_site_now_A": 2.45, "Zr_to_that_A": 2.71, "over_the_lowest_form_eV": {"r²SCAN": 1.01}}, {"form": "E", "Zr": {"height_A": -0.63, "neighbours_A": {"N": [2.07, 2.29]}, "next_atom_beyond_those_A": 2.66, "Voronoi_volume_A3": 13.4, "from_the_nearest_Ru_site_A": 0.32, "Bader_charge_e": 1.83}, "emptiest_Ru_site_before_it_was_emptied": {"height_A": -0.93, "neighbours_A": {"N": [2.03]}, "next_atom_beyond_those_A": 2.54, "Voronoi_volume_A3": 12.9}, "nearest_atom_to_that_site_now_A": 1.94, "Zr_to_that_A": 4.62, "over_the_lowest_form_eV": {"r²SCAN": 1.46}}], "lowest_form_over_the_lowest_state_of_Zr_here_eV": {"r²SCAN": 0.78, "PBEsol": 1.08, "RPBE": 0.67}, "main_hops": [{"hop": 1, "between_forms": ["B", "D"], "atoms_that_move_A": [["Zr", 2.49]], "Zr_at_the_top": {"height_A": -0.83, "neighbours_A": {"N": [2.0]}, "next_atom_beyond_those_A": 2.54, "Voronoi_volume_A3": 16.6, "Bader_charge_e": 1.79}, "top_over_its_two_ends_eV": {"r²SCAN": [1.59, 1.13]}, "top_over_the_lowest_form_eV": {"r²SCAN": 2.13}}, {"hop": 2, "between_forms": ["one that isn't listed", "one that isn't listed"], "atoms_that_move_A": [["Ru", 3.06]], "Ru_at_the_top": {"height_A": -0.86, "neighbours_A": {"N": [2.06, 2.66], "Ru": [2.38, 2.41], "Zr": [2.6]}, "next_atom_beyond_those_A": 2.86, "Voronoi_volume_A3": 15.7, "Bader_charge_e": 0.23, "moment_muB": 1.04}, "top_over_the_lowest_form_eV": {"r²SCAN": 2.78}}, {"hop": 3, "between_forms": ["C", "E"], "atoms_that_move_A": [["Ru", 2.66]], "Ru_at_the_top": {"height_A": -0.7, "neighbours_A": {"N": [2.13, 2.2]}, "next_atom_beyond_those_A": 2.47, "Voronoi_volume_A3": 14.3, "Bader_charge_e": 0.52, "moment_muB": 0.93}, "top_over_its_two_ends_eV": {"r²SCAN": [2.08, 1.32]}, "top_over_the_lowest_form_eV": {"r²SCAN": 2.78}}], "lowest_route_along_[2-1-10]": {"hops_in_a_repeat": 29, "repeat_A": {"[2-1-10]": 5.41, "[01-10]": 9.37}, "highest_hop": 3, "migration_barrier_eV": {"r²SCAN": 2.78, "PBEsol": 2.82, "RPBE": 2.73}}, "lowest_route_along_[01-10]": {"hops_in_a_repeat": 29, "repeat_A": {"[2-1-10]": 5.41, "[01-10]": 9.37}, "highest_hop": 3, "migration_barrier_eV": {"r²SCAN": 2.78, "PBEsol": 2.82, "RPBE": 2.73}}}, {"defect": "Zr as an interstitial, or on a site beside an interstitial Ru atom", "not_calculated": "The learned potential put this defect's forms, and any routes that it found, over 1 eV above another's."}], "result": {"in the perfect crystal": {"carried_in_r²SCAN_by": "Zr in place of Ru, with one Ru vacancy", "activation_energy_eV": {"r²SCAN": 4.75, "PBEsol": 5.02, "RPBE": 4.43}}, "along [2-1-10]": {"carried_in_r²SCAN_by": "Zr in place of Ru, with one Ru vacancy", "activation_energy_eV": {"r²SCAN": 3.56, "PBEsol": 3.9, "RPBE": 3.4}}, "along [01-10]": {"carried_in_r²SCAN_by": "Zr in place of Ru, with one Ru vacancy", "activation_energy_eV": {"r²SCAN": 3.56, "PBEsol": 3.9, "RPBE": 3.4}}, "segregation_energy_eV_negative_if_bound": {"r²SCAN": -2.77, "PBEsol": -2.88, "RPBE": -2.61}, "easiest_top_over_the_lowest_state_in_the_perfect_crystal_eV": {"r²SCAN": 0.79, "PBEsol": 1.02, "RPBE": 0.79}, "easiest_direction_less_the_perfect_crystal_eV": {"r²SCAN": -1.19, "PBEsol": -1.12, "RPBE": -1.03}, "agreement": "The methods agree on the sign. In r²SCAN, PBEsol and RPBE the activation energy is lower along the interface. They span 0.16 eV, or 13% of the largest.", "with_the_segregation_energy_counted": {"about": "That difference plus the segregation energy is the change in the activation energy of the flux of Zr, while it's dilute and in equilibrium with the perfect crystal. A strongly bound one soon fills its sites, and then gains less.", "easiest_direction_less_the_perfect_crystal_eV": {"r²SCAN": -3.96, "PBEsol": -4.01, "RPBE": -3.64}, "agreement": "The methods agree on the sign. In r²SCAN, PBEsol and RPBE that flux has a lower activation energy along the interface. They span 0.37 eV, or 9% of the largest."}, "log10_rates": {"about": "The common logarithm of (kT/h) exp(−E/kT), per second, with that activation energy as E. The prefactor is assumed, and entropies and correlation are left out, so it may be off by a few powers of ten.", "at_100_C": {"easiest direction": {"r²SCAN": -35.2, "PBEsol": -39.8, "RPBE": -33.0, "spread": 6.8}, "perfect crystal": {"r²SCAN": -51.3, "PBEsol": -54.9, "RPBE": -46.9, "spread": 8.0}}, "at_400_C": {"easiest direction": {"r²SCAN": -13.5, "PBEsol": -16.1, "RPBE": -12.3, "spread": 3.8}, "perfect crystal": {"r²SCAN": -22.4, "PBEsol": -24.4, "RPBE": -20.0, "spread": 4.4}}}}, "structures": {"of": "Zr in place of Ru, with one Ru vacancy, at the interface, relaxed in r²SCAN", "cell_A": [[10.8172, 0.0, 0.0], [-5.4086, 9.368, 0.0], [0.0, 0.0, 21.232]], "interface_at_z_A": 10.62, "symbols": "Ti Ti Ti Ti Ti Ti Ti Ti Ti Ti Ti Ti Ti N N N N N N N N N N N N N Ru Ru Ru Ru Ru Ru Ru Ru Ru Ru Ru Ru Ru Ru Ru Ru N N N N N N N N N N N N N Ti Ti Ti Ti Ti Ti Ti Ti Ti Ti Ti Ti Ti N N N N N N N N N N N N N Ti Ti Ti Ti Ti Ti Ti Ti Ti Ti Ti Ti Ti N N N N N N N N N N N N N Ru Ru Ru Ru Ru Ru Ru Ru Ru Ru Ru Ru Ru Ru Ru Ru Ru Ru Ru Ru Ru Ru Ru Ru Ru Ru Ru Ru Ru Ru Ru Ru Ru Ru Ru Ru Ru Ru Ru Ru Ru Ru Ru Ru Ru Ru Ru Ru Ru Ru Ru Ru Ru Ru Ru Ru Ru Ru Ru Ru Ru Ru Ru Ru Ru Ru Ru Ru Ru Ru Ru Ru Ru Ru Ru Ru Ru Ru Zr", "lowest_form_A": [[7.05, 2.64, 17.57], [9.14, 0.45, 17.53], [-0.86, 3.33, 17.61], [5.87, 7.68, 17.61], [1.25, 1.21, 17.66], [2.05, 4.12, 17.53], [-2.89, 5.52, 17.57], [-2.04, 8.42, 17.53], [4.15, 1.97, 17.61], [5.0, 4.84, 17.57], [-0.01, 6.27, 17.53], [0.85, 9.13, 17.53], [2.9, 6.96, 17.53], [8.69, 2.13, 18.5], [5.36, 9.35, 18.65], [0.83, 2.95, 18.65], [-3.27, 7.19, 18.5], [2.96, 0.7, 18.65], [3.74, 3.67, 18.5], [-1.24, 5.04, 18.5], [-0.4, 7.94, 18.65], [5.81, 1.44, 18.5], [6.66, 4.33, 18.43], [1.65, 5.78, 18.65], [2.5, 8.64, 18.65], [4.58, 6.51, 18.5], [-4.25, 8.99, 20.37], [-0.08, 2.08, 20.37], [-1.44, 4.42, 20.41], [-2.9, 6.71, 20.42], [-1.46, 8.97, 20.31], [2.67, 1.92, 20.37], [1.29, 4.35, 20.31], [-0.12, 6.71, 20.39], [1.29, 9.0, 20.39], [5.38, 1.93, 20.41], [3.97, 4.24, 20.42], [2.57, 6.64, 20.39], [3.92, 9.04, 20.31], [8.09, 2.05, 20.42], [6.66, 4.33, 20.43], [5.22, 6.63, 20.41], [-3.34, 7.21, 11.54], [-1.23, 5.08, 11.48], [-0.4, 7.96, 11.45], [0.82, 2.91, 11.61], [1.64, 5.81, 11.46], [2.47, 8.66, 11.5], [2.9, 0.7, 11.63], [3.7, 3.58, 11.59], [4.54, 6.49, 11.48], [10.76, 0.04, 11.62], [5.78, 1.47, 11.49], [6.56, 4.36, 11.44], [8.63, 2.23, 11.47], [6.22, 6.02, 12.5], [8.34, 3.96, 12.5], [-1.68, 6.77, 12.52], [-0.48, 1.74, 12.49], [0.41, 4.61, 12.55], [1.24, 7.46, 12.58], [-3.8, 8.89, 12.49], [2.46, 2.38, 12.51], [3.28, 5.28, 12.53], [4.12, 8.18, 12.54], [4.58, 0.25, 12.56], [5.34, 3.12, 12.64], [7.48, 0.98, 12.55], [-2.93, 5.55, 13.82], [-0.86, 3.38, 13.83], [-0.01, 6.26, 13.83], [1.22, 1.21, 13.88], [2.06, 4.1, 13.86], [2.9, 6.98, 13.83], [-2.09, 8.42, 13.85], [4.13, 1.93, 13.87], [4.97, 4.83, 13.84], [5.82, 7.7, 13.84], [0.81, 9.15, 13.83], [7.05, 2.66, 13.83], [9.13, 0.5, 13.84], [6.65, 4.33, 15.03], [8.7, 2.18, 15.04], [-1.24, 5.07, 15.03], [5.39, 9.38, 15.06], [0.8, 2.9, 15.06], [1.66, 5.8, 15.04], [-3.33, 7.22, 15.04], [2.91, 0.74, 15.07], [3.71, 3.62, 15.06], [4.55, 6.51, 15.03], [-0.41, 7.92, 15.04], [5.81, 1.43, 15.06], [2.47, 8.66, 15.04], [8.32, 3.86, 16.22], [-0.42, 1.69, 16.28], [0.41, 4.58, 16.25], [-3.76, 8.91, 16.28], [2.47, 2.4, 16.29], [3.31, 5.3, 16.24], [-1.67, 6.75, 16.24], [4.57, 0.25, 16.26], [5.4, 3.13, 16.22], [6.23, 6.02, 16.22], [1.24, 7.46, 16.26], [7.49, 0.97, 16.24], [4.15, 8.18, 16.25], [-0.1, 0.43, 1.21], [-1.43, 2.77, 1.24], [-2.81, 5.11, 1.25], [-4.17, 7.46, 1.24], [2.6, 0.41, 1.21], [1.27, 2.76, 1.21], [-0.08, 5.1, 1.22], [-1.45, 7.45, 1.21], [5.3, 0.41, 1.22], [3.96, 2.75, 1.24], [2.61, 5.1, 1.21], [1.25, 7.45, 1.21], [8.02, 0.43, 1.21], [6.67, 2.77, 1.25], [5.31, 5.1, 1.25], [3.96, 7.46, 1.22], [3.97, 9.01, 3.34], [8.03, 1.99, 3.37], [6.68, 4.32, 3.37], [5.31, 6.66, 3.36], [-4.15, 9.0, 3.35], [-0.08, 1.98, 3.35], [-1.44, 4.33, 3.36], [-2.8, 6.66, 3.35], [-1.44, 9.0, 3.34], [2.62, 1.97, 3.35], [1.27, 4.32, 3.34], [-0.09, 6.66, 3.36], [1.27, 9.01, 3.35], [5.33, 1.97, 3.35], [3.97, 4.31, 3.36], [2.62, 6.66, 3.34], [8.03, 0.4, 5.49], [6.68, 2.76, 5.54], [5.33, 5.1, 5.5], [3.98, 7.44, 5.52], [-0.07, 0.4, 5.48], [-1.42, 2.76, 5.5], [-2.77, 5.1, 5.51], [-4.13, 7.44, 5.49], [2.63, 0.42, 5.49], [1.27, 2.76, 5.5], [-0.08, 5.09, 5.52], [-1.43, 7.44, 5.51], [5.33, 0.41, 5.51], [3.98, 2.76, 5.49], [2.63, 5.1, 5.52], [1.27, 7.44, 5.52], [3.99, 9.0, 7.59], [8.06, 1.97, 7.61], [6.69, 4.34, 7.61], [5.35, 6.63, 7.66], [-4.12, 9.0, 7.59], [-0.05, 1.96, 7.59], [-1.47, 4.31, 7.67], [-2.78, 6.62, 7.62], [-1.42, 9.01, 7.62], [2.65, 1.98, 7.6], [1.28, 4.31, 7.61], [-0.08, 6.64, 7.66], [1.27, 9.01, 7.66], [5.35, 1.97, 7.65], [4.01, 4.32, 7.66], [2.62, 6.66, 7.64], [8.06, 0.27, 9.69], [5.3, 5.19, 9.86], [4.03, 7.42, 9.68], [-0.05, 0.34, 9.64], [-1.33, 2.65, 9.68], [-4.02, 7.44, 9.66], [2.66, 0.47, 9.65], [1.25, 2.77, 9.65], [-0.15, 5.07, 9.73], [-1.39, 7.48, 9.68], [5.31, 0.38, 9.75], [3.9, 2.85, 9.7], [2.56, 5.13, 9.69], [1.26, 7.43, 9.72], [6.82, 2.79, 10.05]], "top_of_the_easiest_route_A": [[7.05, 2.64, 17.57], [9.14, 0.45, 17.53], [-0.86, 3.33, 17.61], [5.87, 7.68, 17.61], [1.25, 1.21, 17.66], [2.05, 4.12, 17.53], [-2.89, 5.52, 17.57], [-2.04, 8.42, 17.53], [4.15, 1.97, 17.61], [5.0, 4.84, 17.57], [-0.01, 6.27, 17.53], [0.85, 9.13, 17.53], [2.9, 6.96, 17.53], [8.69, 2.13, 18.5], [5.36, 9.35, 18.65], [0.83, 2.95, 18.65], [-3.27, 7.19, 18.5], [2.96, 0.7, 18.65], [3.74, 3.67, 18.5], [-1.24, 5.04, 18.5], [-0.4, 7.94, 18.65], [5.81, 1.44, 18.5], [6.66, 4.33, 18.43], [1.65, 5.78, 18.65], [2.5, 8.64, 18.65], [4.58, 6.51, 18.5], [-4.25, 8.99, 20.37], [-0.08, 2.08, 20.37], [-1.44, 4.42, 20.41], [-2.9, 6.71, 20.42], [-1.46, 8.97, 20.31], [2.67, 1.92, 20.37], [1.29, 4.35, 20.31], [-0.12, 6.71, 20.39], [1.29, 9.0, 20.39], [5.38, 1.93, 20.41], [3.97, 4.24, 20.42], [2.57, 6.64, 20.39], [3.92, 9.04, 20.31], [8.09, 2.05, 20.42], [6.66, 4.33, 20.43], [5.22, 6.63, 20.41], [-3.39, 7.24, 11.59], [-1.26, 5.07, 11.46], [-0.41, 7.92, 11.47], [0.81, 2.9, 11.61], [1.63, 5.78, 11.5], [2.5, 8.61, 11.46], [2.89, 0.72, 11.59], [3.72, 3.63, 11.46], [4.58, 6.46, 11.59], [10.68, -0.08, 11.57], [5.78, 1.47, 11.42], [6.64, 4.33, 11.3], [8.68, 2.12, 11.46], [6.22, 6.01, 12.55], [8.28, 3.85, 12.46], [-1.7, 6.76, 12.52], [-0.45, 1.68, 12.46], [0.37, 4.58, 12.55], [1.23, 7.43, 12.58], [-3.81, 8.92, 12.48], [2.49, 2.43, 12.47], [3.28, 5.25, 12.54], [4.13, 8.17, 12.77], [4.57, 0.24, 12.5], [5.35, 3.11, 12.58], [7.47, 0.95, 12.52], [-2.92, 5.51, 13.81], [-0.87, 3.35, 13.81], [-0.03, 6.25, 13.82], [1.22, 1.2, 13.86], [2.06, 4.08, 13.84], [2.88, 6.95, 13.86], [-2.09, 8.42, 13.84], [4.14, 1.94, 13.83], [4.98, 4.8, 13.84], [5.82, 7.69, 13.88], [0.81, 9.14, 13.81], [7.05, 2.65, 13.8], [9.13, 0.49, 13.86], [6.66, 4.32, 15.02], [8.72, 2.15, 15.01], [-1.25, 5.05, 15.02], [5.41, 9.38, 15.09], [0.82, 2.88, 15.05], [1.66, 5.79, 15.04], [-3.34, 7.22, 15.03], [2.92, 0.74, 15.04], [3.72, 3.61, 15.05], [4.55, 6.48, 15.07], [-0.42, 7.92, 15.03], [5.81, 1.43, 15.03], [2.44, 8.65, 15.06], [8.32, 3.84, 16.21], [-0.41, 1.69, 16.28], [0.4, 4.56, 16.25], [-3.75, 8.91, 16.28], [2.48, 2.39, 16.28], [3.31, 5.28, 16.25], [-1.67, 6.74, 16.23], [4.57, 0.24, 16.25], [5.4, 3.12, 16.22], [6.24, 6.01, 16.22], [1.23, 7.45, 16.27], [7.48, 0.96, 16.24], [4.15, 8.17, 16.26], [-0.1, 0.44, 1.21], [-1.43, 2.78, 1.24], [-2.81, 5.11, 1.25], [-4.17, 7.46, 1.24], [2.6, 0.42, 1.21], [1.27, 2.77, 1.21], [-0.08, 5.11, 1.22], [-1.45, 7.46, 1.21], [5.3, 0.42, 1.22], [3.96, 2.76, 1.25], [2.61, 5.11, 1.21], [1.26, 7.46, 1.21], [8.02, 0.43, 1.21], [6.67, 2.78, 1.26], [5.31, 5.1, 1.25], [3.96, 7.47, 1.24], [3.97, 9.02, 3.34], [8.03, 2.0, 3.34], [6.67, 4.34, 3.38], [5.31, 6.67, 3.36], [-4.14, 9.02, 3.36], [-0.08, 2.0, 3.35], [-1.44, 4.35, 3.36], [-2.79, 6.67, 3.35], [-1.44, 9.01, 3.34], [2.62, 1.99, 3.35], [1.28, 4.34, 3.35], [-0.09, 6.68, 3.34], [1.27, 9.01, 3.35], [5.33, 1.98, 3.36], [3.98, 4.33, 3.39], [2.62, 6.67, 3.35], [8.03, 0.44, 5.49], [6.68, 2.78, 5.52], [5.34, 5.12, 5.54], [3.98, 7.46, 5.55], [-0.07, 0.43, 5.48], [-1.43, 2.78, 5.48], [-2.78, 5.11, 5.51], [-4.12, 7.46, 5.48], [2.64, 0.44, 5.49], [1.28, 2.78, 5.5], [-0.06, 5.11, 5.52], [-1.42, 7.46, 5.5], [5.34, 0.41, 5.48], [3.99, 2.78, 5.53], [2.65, 5.11, 5.52], [1.28, 7.46, 5.51], [3.99, 9.07, 7.59], [8.03, 2.04, 7.6], [6.67, 4.31, 7.73], [5.34, 6.71, 7.64], [-4.11, 9.03, 7.57], [-0.07, 2.0, 7.57], [-1.42, 4.34, 7.65], [-2.76, 6.64, 7.61], [-1.43, 9.02, 7.6], [2.65, 2.03, 7.61], [1.32, 4.34, 7.63], [-0.05, 6.68, 7.63], [1.32, 9.01, 7.66], [5.33, 1.99, 7.6], [4.08, 4.29, 7.77], [2.64, 6.66, 7.66], [7.96, 0.61, 9.73], [5.36, 5.43, 9.89], [0.04, 0.45, 9.64], [-1.41, 2.72, 9.65], [-2.69, 5.1, 9.8], [-3.94, 7.52, 9.64], [2.67, 0.52, 9.64], [1.19, 2.79, 9.65], [-0.08, 5.11, 9.71], [-1.37, 7.49, 9.67], [5.33, 0.42, 9.66], [5.59, 2.96, 9.92], [2.64, 5.03, 9.78], [1.25, 7.44, 9.75], [3.91, 7.7, 9.99]]}, "run_times": ["search for forms and paths on the learned potential PET-MAD, 17 runs (95 to 187 atoms): 2 to 2,544 s each on 8 vCPUs (AMD EPYC, Intel Xeon).", "search for forms and paths on the learned potential PET-MAD, 2 runs (186 to 188 atoms): 5,493 to 13,305 s each on 16 vCPUs (AMD EPYC).", "force constants on the learned potential PET-MAD, from which DFT's optimiser starts, 9 runs (186 to 187 atoms): 61 to 715 s each on 8 vCPUs (AMD EPYC, Intel Xeon).", "r²SCAN relaxations of forms, paths and saddles in the DFT code, 13 runs (186 to 187 atoms): 14 to 358 s each on one H100.", "r²SCAN single point, with a search for lower electronic states, in the DFT code, 9 runs (186 to 187 atoms): 48 to 65 s each on one H100.", "PBEsol stresses of the perfect crystal, for its lattice, in the DFT code (2 atoms): 13 s on 16 vCPUs (AMD EPYC).", "PBEsol single point, with a search for lower electronic states, in the DFT code, 4 runs (186 to 187 atoms): 30 to 40 s each on one H100.", "RPBE stresses of the perfect crystal, for its lattice, in the DFT code (2 atoms): 13 s on 16 vCPUs (AMD EPYC).", "RPBE single point, with a search for lower electronic states, in the DFT code, 4 runs (186 to 187 atoms): 30 to 44 s each on one H100.", "r²SCAN single point, with a search for lower electronic states, in the DFT code (187 atoms): 47 s on one H200.", "PBEsol single point, with a search for lower electronic states, in the DFT code (187 atoms): 29 s on one H200.", "RPBE single point, with a search for lower electronic states, in the DFT code (187 atoms): 29 s on one H200.", "r²SCAN relaxations of forms, paths and saddles in the DFT code, 8 runs (95 to 96 atoms): 246 to 879 s each on 8 vCPUs (AMD EPYC 9755).", "r²SCAN single point, with a search for lower electronic states, in the DFT code, 8 runs (95 to 96 atoms): 584 to 1,432 s each on 8 vCPUs (AMD EPYC, AMD EPYC 9755).", "PBEsol single point, with a search for lower electronic states, in the DFT code, 4 runs (95 to 96 atoms): 355 to 747 s each on 8 vCPUs (AMD EPYC, AMD EPYC 9755).", "RPBE single point, with a search for lower electronic states, in the DFT code, 4 runs (95 to 96 atoms): 338 to 799 s each on 8 vCPUs (AMD EPYC, AMD EPYC 9755)."]}